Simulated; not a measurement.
{"formula": "Tl2CeAcS4", "space_group": "P2/m", "property": "relaxed structure and formation energy", "method": {"name": "r²SCAN+rVV10", "program": "dft", "known_error": "On compounds with a large volume per atom in our tests, it missed measured formation enthalpies by 0.06 eV per atom and volumes by 1.7% on average."}, "notes": ["A learned potential took the relaxation's first steps, and DFT finished it. No distortion of lower symmetry was looked for, except any that an order of spins or orbitals brings, so the crystal may be unstable against one.", "The hull is built from a list of measured and predicted phases of these elements, in the same method. Most of those were relaxed by a learned potential and then loosely by DFT, which in a few left the potential's cell as it was.", "Without spin–orbit coupling, which lowers free atoms of Tl, Pb, Bi and Po, the cohesive energy is too high.", "A label such as Tl1 counts that element's sites, in the structure's order.", "The formation energy is relative to hcp Tl, fcc Ce, fcc Ac and orthorhombic S₈.", "Our list of phases has no other structure of this formula, so none was compared.", "r²SCAN leaves the 4f electron of trivalent Ce at the Fermi level, which can make an insulator a metal. A partly filled 4f shell has several states in r²SCAN, and a calculation can end in one that is up to 0.1 eV per atom above the lowest.", "Actinium has no stable isotope, so this crystal is radioactive.", "r²SCAN+rVV10 can choose the wrong magnetic order, or give one to a crystal that really has none.", "The moment on Ce is the spin alone, without the orbital moment, which opposes the spin and is usually larger."], "caution": "Some of these results are doubtful; see the notes after them.", "structure": {"cell": {"a": 7.457, "b": 4.305, "c": 7.761, "beta": 108.69}, "sites": [["Tl", "1a", 0, 0, 0], ["Tl", "1e", 0.5, 0.5, 0], ["Ce", "1f", 0, 0.5, 0.5], ["Ac", "1g", 0.5, 0, 0.5], ["S", "2m", 0.2269, 0, 0.7084], ["S", "2n", 0.2524, 0.5, 0.2875]], "relaxed_in": "r²SCAN+rVV10", "before_relaxation": {"source": "a calculated one from the Alexandria database", "space_group": "P2/m", "cell": {"a": 7.495, "b": 4.326, "c": 7.854, "beta": 108.51}, "sites": [["Tl", "1a", 0, 0, 0], ["Tl", "1e", 0.5, 0.5, 0], ["Ce", "1f", 0, 0.5, 0.5], ["Ac", "1g", 0.5, 0, 0.5], ["S", "2m", 0.2241, 0, 0.7036], ["S", "2n", 0.253, 0.5, 0.2916]]}}, "values": {"formation_energy_eV_per_atom": -1.693, "energy_above_hull_meV_per_atom": 29, "cohesive_energy_eV_per_atom": 4.84, "band_gap_eV": 0.89, "gap_is_direct": false, "least_direct_gap_eV": 0.91, "density_g_per_cm3": 6.36, "volume_Å3_per_atom": 29.5, "magnetic_order": "ferromagnetic", "kind_of_order_is_decided_in_this_method": false, "net_moment_μB_per_formula_unit": 1.0, "dimensions_of_bonding": 3, "is_polar": false, "nearest_neighbours_Å": {"Ce–S": 2.87, "Ac–S": 2.97, "Tl–S": 3.23}, "neighbours": {"Tl1": "6 S at 3.23 Å [TlS₆ octahedron, angles 81 to 99°]", "Tl2": "6 S (4 at 3.31 and 2 at 3.32 Å) [TlS₆ octahedron, angles 81 to 99°]", "Ce": "6 S (2 at 2.87 and 4 at 2.89 Å) [CeS₆ octahedron, angles 84 to 96°]", "Ac": "6 S (4 at 2.97 and 2 at 2.98 Å) [AcS₆ octahedron, angles 84 to 96°]", "S1": "2 Ce at 2.89 Å, 1 Ac at 2.98 Å and 3 Tl (1 at 3.23 and 2 at 3.31 Å)", "S2": "1 Ce at 2.87 Å, 2 Ac at 2.97 Å and 3 Tl (2 at 3.23 and 1 at 3.32 Å)"}, "lowest_mixture_of_other_formulas": [{"formula": "TlCeS2", "space_group": "R-3m", "share_of_atoms": 0.5, "formation_energy_eV_per_atom": -1.677, "structure_is_by_analogy": true}, {"formula": "TlAc5S8", "space_group": "I-4", "share_of_atoms": 0.35, "formation_energy_eV_per_atom": -2.343, "structure_is_by_analogy": true}, {"formula": "Tl2S", "space_group": "P3", "share_of_atoms": 0.15, "formation_energy_eV_per_atom": -0.418, "structure_is_from": "the Materials Project"}], "energy_above_that_mixture_meV_per_atom": 29}, "notes_on_the_results": {"notes": ["Through its 6 S, Tl1 shares edges with 6 Tl, 4 Ce and 2 Ac, and corners with 6 Ac. Through its 6 S, Tl2 shares edges with 6 Tl, 2 Ce and 4 Ac, and corners with 6 Ce. Through its 6 S, Ce shares edges with 6 Tl, 2 Ce and 4 Ac, and corners with 6 Tl. Through its 6 S, Ac shares edges with 6 Tl, 4 Ce and 2 Ac, and corners with 6 Tl.", "The magnetic order is undecided, since the lowest states are too close to rank with confidence.", "The gap depends on the order: in r²SCAN+rVV10 and on the same k-points, another state, with opposed spins and no net moment, has a gap that is 0.09 eV wider.", "The band gap is indirect, from the zone-boundary point k = (0.5, 0.5, 0) to the zone-boundary point k = (0, 0.5, 0.5). Both edges of the gap belong to the majority spin. The least direct gap within one spin lies at the zone-boundary point k = (0, 0.5, 0.5). The calculation leaves out spin–orbit coupling, which may narrow or close its gap. In our tests on 202 insulators with thallium, it took 0.15 eV off the gap in the median, and up to 1.0. Here k is in the reciprocal axes of the conventional cell.", "Its bands and formation energy have no values with spin–orbit coupling, since the further runs for that didn't find the crystal's gap again, even without the coupling. In r²SCAN+rVV10 their gaps are 0.81 eV with it and 0.17 eV without it, on their own k-mesh.", "Beside the open 4f shell of trivalent Ce, the gap in r²SCAN+rVV10 usually opens at the 4f levels, and one of this size was typically a third of HSE06's in our tests."]}, "run_times": {"relaxation_and_ground_state": ["The learned potential PET-MAD, first guess at the structure, which DFT may not use (8 atoms): 18 s on 4 vCPUs (Intel Xeon).", "r²SCAN+rVV10 single point, 8 runs (8 atoms): from 13 s (54 k-points, light settings) to 90 s (96 k-points, spin-polarised, light settings) on 4 vCPUs, summing to 6.8 min.", "r²SCAN+rVV10 single point, 12 runs (spin-polarised): from 26 s (16 atoms, 24 k-points, light settings) to 10 min (32 atoms, 24 k-points, light settings) on 16 vCPUs, summing to 21 min.", "r²SCAN+rVV10 relaxation, 4 runs (spin-polarised): from 1.8 min (8 atoms, 168 k-points, 2 steps) to 3.2 min (16 atoms, 100 k-points, 2 steps) on 16 vCPUs, summing to 10 min.", "r²SCAN+rVV10 single point with band energies, 3 runs (8 atoms, 200 k-points, spin-polarised): from 87 s (bands at 145 k-points) to 94 s (bands at 17 k-points) on 16 vCPUs, summing to 4.5 min.", "r²SCAN+rVV10 single point with band energies (8 atoms, 54 k-points, bands at 18 k-points, spin-polarised): 5.3 min on 4 vCPUs (Intel Xeon).", "r²SCAN+rVV10+SOC single point with band energies (8 atoms, 54 k-points, bands at 18 k-points): 2.3 min on 16 vCPUs (Intel Xeon).", "Together these used 11 vCPU-hours."]}}